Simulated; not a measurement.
{"formula": "Ti3Te4", "space_group": "C2/m", "property": "Bader charges", "method": {"name": "r²SCAN+rVV10, with Bader's analysis of the density", "program": "our DFT code", "known_error": "In our tests on over 100 crystals, our DFT code's and VASP's mean charges of an element differed by 0.01 e in the median, and by about 0.3 e at most, in perchlorates, where our DFT code's match a calculation with all the electrons."}, "notes": ["Sites are numbered by element in the order of the structure's list, and are given only where an element's atoms differ by 0.05 e or more.", "A Bader charge is not an oxidation state: in a salt it's usually smaller, and in an alloy it also counts how the atoms share the space.", "Our own script averages the atoms' charges, and gives any maximum of the density on a bond between two like atoms of a non-metal or metalloid to those atoms.", "Electrons between the atoms, as in an electride, count as an atom's unless the density has a maximum there.", "The values leave out spin–orbit coupling.", "The remaining notes are on the crystal's structure and ground state.", "r²SCAN+rVV10 can give a metal moments that are too large, or that the real one lacks, and can choose the wrong order."], "values": {"mean_charges_e": {"Ti": 1.35, "Te": -1.01}, "charges_of_unlike_sites_e": {"Ti1": 1.3, "Ti2": 1.37}, "mean_basin_volumes_Å3": {"Ti": 11.9, "Te": 34.2}}, "structure": {"cell": {"a": 14.508, "b": 3.856, "c": 6.979, "beta": 117.91}, "sites": [["Ti", "2a", 0, 0, 0], ["Ti", "4i", 0.2506, 0, 0.2981], ["Te", "4i", 0.1092, 0, 0.4517], ["Te", "4i", 0.3634, 0, 0.0308]], "relaxed_in": "r²SCAN+rVV10", "starting_structure": "a calculated one from the Materials Project"}, "ground_state": {"method": "r²SCAN+rVV10", "program": "our DFT code", "energy_above_hull_meV_per_atom": 0, "magnetic_order": "ferrimagnetic"}, "notes_on_the_results": {"notes": ["The remaining notes are on the crystal's structure and ground state.", "Spin–orbit coupling takes the ground state's density of states at the Fermi level from 0.54 to 0.69 per eV per atom."]}, "run_times": {"this_property": ["Our DFT code, r²SCAN+rVV10 single point with Bader charges (7 atoms, 640 k-points, spin-polarised): 79 s on 16 vCPUs (Intel Xeon)."]}}